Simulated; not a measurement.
{"formula": "MgFe2O4", "space_group": "Imma", "property": "the band gap in LAK, TASK, mTASK or HLE17, semilocal stand-ins for a hybrid", "method": {"name": "a meta-GGA made for gaps, starting from the crystal as relaxed in r²SCAN+U (U = 2.5 eV on Fe)", "program": "VASP 6.6.1", "settings": {"functional": "HLE17"}, "run_in": "HLE17", "in_general": "Each meta-GGA is self-consistent on the ground state's structure and magnetic order, without spin–orbit coupling. In our tests against measured gaps, mean errors for s–p semiconductors and wide-gap insulators were: TASK +0.1 and −0.5 eV, mTASK +0.4 and +0.5, LAK −0.2 and −2.4, HLE17 −0.3 and −1.7, and r²SCAN −0.6 and −2.5. All were low for oxides with empty d shells, and TASK averaged −0.7 in oxides and fluorides. VASP gives the levels, and our own scripts find the band edges. Any check in GPAW calls Libxc through a wrapper of our own for LAK and HLE17, and makes some of its PAW files afresh.", "caveats": ["HLE17's authors scaled its exchange and correlation empirically, partly to match semiconductors' measured band gaps, and this crystal may have been among those used.", "The real crystal is a cubic spinel that is mostly inverse, with Mg and Fe mixed on the octahedral sites. This is an ordered model of the wholly inverse one, in Imma, whose a and b axes lie at 45° to the cube's."]}, "values": {"band_gap_in_HLE17_in_eV": 1.06, "excess_of_the_least_direct_gap_over_the_band_gap_in_HLE17_in_eV": 0.41}, "structure": {"cell": {"a": 5.928, "b": 5.93, "c": 8.367}, "sites": [["Mg", "4a", 0, 0, 0], ["Fe", "4c", 0.25, 0.25, 0.25], ["Fe", "4e", 0, 0.25, 0.6194], ["O", "8h", 0, 0.0133, 0.2483], ["O", "8i", 0.2406, 0.25, 0.0117]], "relaxed_in": "r²SCAN+U (U = 2.5 eV on Fe)", "starting_structure": "a guess, made by putting its elements into the structure of NiFe2O4 from the Materials Project"}, "notes_on_the_results": {"notes": ["Band gap in HLE17, by VASP, on the structure and in the magnetic order that r²SCAN+U gave: 1.06 eV, from the top of the valence bands at Γ in the spin of the positive moments to the bottom of the conduction bands at Γ in the other. The least direct gap within one spin is 1.47 eV, at Γ.", "Band gap in r²SCAN+U itself, by our DFT code in the ground state: 1.83 eV, from the top of the valence bands at Γ in the spin of the positive moments to the bottom of the conduction bands at Γ in the other.", "Moments within atomic spheres in HLE17: Fe 3.71 to 3.87 μB (r²SCAN+U has 3.78 to 3.94)."]}, "run_times": {"this_calculation": ["VASP, HLE17 ground state and band-edge search, including its r²SCAN start (14 atoms, 4×4×4 k-mesh, spin-polarised): 16 min on 16 vCPUs (AMD EPYC)."]}}